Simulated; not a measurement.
{"formula": "Ag4Zn5Ga2", "space_group": "P2/m", "property": "electric field gradients and quadrupole couplings", "method": {"name": "r²SCAN", "program": "dft", "known_error": "In our tests on 74 crystals, 83 quadrupole couplings of various elements lay typically 10% from the measured ones, and within 25% four times in five, though small ones can be far off."}, "notes": ["The gradients are for atoms at rest. Vzz is the tensor's principal value of largest size. A coupling is the size of eQVzz/h, for the isotope's tabulated quadrupole moment Q (Stone, IAEA, INDC(NDS)-0833, 2021). A site's number counts its element's sites in the structure's order."], "caution": "Some of these results are doubtful; see the notes after them.", "values": {"sites": {"Ag1": {"Vzz_1e21_V_per_m2": 2.28, "asymmetry": 0.27}, "Ag2": {"Vzz_1e21_V_per_m2": 1.45, "asymmetry": 0.73}, "Zn1": {"Vzz_1e21_V_per_m2": -2.45, "asymmetry": 0.17, "isotope": "67Zn", "quadrupole_coupling_size_MHz": 7.23, "highest_NQR_line_MHz": 2.16}, "Zn2": {"Vzz_1e21_V_per_m2": -1.32, "asymmetry": 0.92, "isotope": "67Zn", "quadrupole_coupling_size_MHz": 3.9, "highest_NQR_line_MHz": 1.04}, "Zn3": {"Vzz_1e21_V_per_m2": 3.52, "asymmetry": 0.47, "isotope": "67Zn", "quadrupole_coupling_size_MHz": 10.4, "highest_NQR_line_MHz": 2.99}, "Ga": {"Vzz_1e21_V_per_m2": 4.82, "asymmetry": 0.54, "Vzz_axis": "along b (towards a neighbouring Ga)", "isotope": "69Ga", "quadrupole_coupling_size_MHz": 19.9, "highest_NQR_line_MHz": 10.4}}}, "structure": {"cell": {"a": 6.82, "b": 2.855, "c": 8.943, "beta": 90.06}, "sites": [["Ag", "2m", 0.1119, 0, 0.7181], ["Ag", "2m", 0.2921, 0, 0.1737], ["Zn", "1b", 0, 0.5, 0], ["Zn", "2n", 0.171, 0.5, 0.4323], ["Zn", "2n", 0.3543, 0.5, 0.9149], ["Ga", "2n", 0.4505, 0.5, 0.6381]], "relaxed_in": "r²SCAN", "starting_structure": "a calculated one from the Alexandria database"}, "ground_state": {"method": "r²SCAN", "program": "dft", "energy_above_hull_meV_per_atom": 63, "magnetic_order": "none"}, "notes_on_the_results": {"notes": ["By Löwdin's projections, Ga's p orbital along the axis of Vzz holds 0.77 electrons, and the two across it 1.03 each on average. These counts move charge from anions to cations, so they compare only between sites with like neighbours, and to about 0.03 electron. In our tests such counts followed large changes of a gradient, but not always those of about 10%.", "At Ag1, Ag2, Zn1, Zn2 and Zn3, a coarser mesh of k-points may change the gradient by up to a quarter, or by 0.04 × 10²¹ V/m² where it is small.", "Where the asymmetry is near 1, Vzz's sign and axis say little."]}, "run_times": {"this_property": ["r²SCAN single point with electric field gradients, 2 runs (11 atoms): 17 s (480 k-points) and 29 s (1,056 k-points) on 16 vCPUs (AMD EPYC).", "r²SCAN single point (11 atoms, 480 k-points): 19 s on 16 vCPUs (AMD EPYC).", "Together these used 17 vCPU-minutes."]}}